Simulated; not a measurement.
{"series": "IrF* → Ir* + F* on Ir(111)", "what_changes": "the layer that covers the face", "about": "These values are gathered from the members' own records, and the series may have further members that aren't given here. A pair of members is compared in the methods that have both. The methods disagree on it if two put it in opposite orders, each by more than any stated margin, and it's otherwise too close to tell if one is within that margin. Signs are counted likewise. A percentage is null where the mean size is within the margin. Agreement between methods doesn't show that they're right.", "quantities": [{"quantity": "the top above the reactants, in eV", "methods_and_checks": ["Plane-wave PAW DFT. rev-vdW-DF2 made the structures and vibrations, from starts that learned potentials proposed, and r²SCAN+rVV10, optB88-vdW and RPBE are single points on those structures. optB88-vdW is close kin to rev-vdW-DF2, so their agreement shows little. RPBE has no dispersion, so it binds large fragments too weakly, to the slab and to each other. A star marks what is adsorbed. Energies are electronic, with no zero-point energy unless they say so. PET-MAD ran with D3 dispersion. A covered cell keeps its whole layer, and no barrier to getting through that is counted. Against 15 barriers of small molecules on Ru, Rh, Ir and NiAl, derived from measurements (three are those of functionals that match molecular beams, one of them RPBE), the mean absolute error was 0.41 eV (46% of the mean size) in rev-vdW-DF2, 0.50 (55%) in r²SCAN+rVV10, 0.35 (39%) in optB88-vdW and 0.16 (18%) in RPBE. On average rev-vdW-DF2 put the 7 from the gas 0.56 eV (77%) too low, the 5 splittings on the surface 0.29 eV (31%) too low and the 3 recombinations 0.28 eV (22%) too high. In rev-vdW-DF2, 29 differences between them of over 0.2 eV (0.87 on average) were 58% off, and 86% had the right sign. So rev-vdW-DF2 missed our pass mark (0.2 eV and 25%, with differences under 50% off and 85% right in sign). RPBE met it. Trends between faces are barely tested. No measured case had a halogen, a precursor or a large ligand, or was on Mo or a silicide. That check is of clean faces. Among spectators only two values were checked, water's binding among O on Ru and CO's barrier to burning among O on Rh (with 0.44 of a layer, against the measured 0.5), and the mean absolute error was 0.18 eV (20% of the mean size) in rev-vdW-DF2, 0.33 (37%) in r²SCAN+rVV10, 0.18 (21%) in optB88-vdW and 0.27 (30%) in RPBE. These are too few for a pass."], "members": [{"member": "none", "rev-vdW-DF2": 1.37, "r²SCAN+rVV10": 1.42, "optB88-vdW": 1.29, "RPBE": 1.5}, {"member": "I*, 3 in the cell, or 2.9 a nm²", "rev-vdW-DF2": 1.29, "r²SCAN+rVV10": 1.36, "optB88-vdW": 1.2, "RPBE": 1.36}, {"member": "C*, 4 in the cell, or 3.9 a nm²", "note": "Its own record lists doubts. ", "rev-vdW-DF2": 1.71, "r²SCAN+rVV10": 1.76, "optB88-vdW": 1.66, "RPBE": 1.88}, {"member": "CO*, 4 in the cell, or 3.9 a nm²", "rev-vdW-DF2": 1.26, "r²SCAN+rVV10": 1.27, "optB88-vdW": 1.18, "RPBE": 1.45}, {"member": "N*, 4 in the cell, or 3.9 a nm²", "rev-vdW-DF2": 1.47, "r²SCAN+rVV10": 1.49, "optB88-vdW": 1.42, "RPBE": 1.65}, {"member": "O*, 8 in the cell, or 7.8 a nm²", "note": "The Ir–F distance is already 2.53 Å in the minimum before this saddle, which is past what counts as a bond. Its own record lists doubts.", "rev-vdW-DF2": 0.93, "r²SCAN+rVV10": 1.01, "optB88-vdW": 0.88, "RPBE": 1.1}, {"member": "Si*, 17 in the cell, or 16.5 a nm²", "note": "Its own record lists doubts. ", "rev-vdW-DF2": 0.31, "r²SCAN+rVV10": 0.5, "optB88-vdW": 0.27, "RPBE": 0.34}, {"member": "B*, 24 in the cell, or 23.3 a nm²", "note": "Its own record lists doubts.", "rev-vdW-DF2": 0.92, "r²SCAN+rVV10": 0.87, "optB88-vdW": 1.15, "RPBE": 1.24}], "agreement": {"margin": 0.05, "all methods but RPBE": {"on_each_member's_sign": {"agree": 8, "disagree": 0}, "on_each_pair's_order": {"agree": 24, "disagree": 1, "too_close_to_tell": 3}}, "all methods": {"on_each_member's_sign": {"agree": 8, "disagree": 0}, "on_each_pair's_order": {"agree": 23, "disagree": 2, "too_close_to_tell": 3}}, "r²SCAN+rVV10 against rev-vdW-DF2": {"on_each_member's_sign": {"agree": 8, "disagree": 0}, "on_each_pair's_order": {"agree": 26, "disagree": 0, "too_close_to_tell": 2}, "mean_difference": 0.0525, "mean_absolute_difference_as_percent_of_the_mean_size": 5.6, "mean_absolute_difference_in_changes_between_members_as_percent_of_their_mean_size": 15.7}, "optB88-vdW against rev-vdW-DF2": {"on_each_member's_sign": {"agree": 8, "disagree": 0}, "on_each_pair's_order": {"agree": 24, "disagree": 0, "too_close_to_tell": 4}, "mean_difference": -0.0263, "mean_absolute_difference_as_percent_of_the_mean_size": 7.2, "mean_absolute_difference_in_changes_between_members_as_percent_of_their_mean_size": 18.2}, "RPBE against rev-vdW-DF2": {"on_each_member's_sign": {"agree": 8, "disagree": 0}, "on_each_pair's_order": {"agree": 25, "disagree": 0, "too_close_to_tell": 3}, "mean_difference": 0.157, "mean_absolute_difference_as_percent_of_the_mean_size": 13.6, "mean_absolute_difference_in_changes_between_members_as_percent_of_their_mean_size": 20.0}}}]}